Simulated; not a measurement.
{"formula": "Li4SnP6O18", "space_group": "P1", "property": "orbital make-up of the electronic states", "method": {"name": "r²SCAN, with Löwdin's projections of the states", "program": "our DFT code", "known_error": "In our tests on 61 crystals, our DFT code and VASP agreed within 0.05 eV on a centre and 1 point on a share nine times in ten, but another choice of orbitals often changes a share by 10 to 60% of itself, and typically moves a centre by 0.1 eV, or by 0.3 for an early metal's d and 0.7 for a metal's p."}, "notes": ["Our DFT code projects the states on free atoms' orbitals, made orthogonal by Löwdin's method, and our own script averages over energy, so counts and shares are approximate.", "A shell's centre is the mean energy of the middle 80% of its filled states, over all its element's atoms, and its marks are the means around their 10% and 90% points. Its count includes its share of the bonds, so a formally empty shell has one too.", "Energies are from the valence-band top, and states are counted down to −12 eV, or −17 for Sn 5s. A shell may have gaps between its marks, so its centre is a mean and needn't be a level. Weight in a distant band can pull a mark far out, and the centre too.", "The shares of the highest filled and the lowest empty state are means over any states that are degenerate with them. Those within 0.3 eV can differ, since a flatter band nearby can outweigh that state.", "The rest of the states lies in shells that aren't named, such as most elements' outer s, or in no orbital, as between the atoms. Most metals' empty p shells aren't projected on, so their neighbours' counts and shares take in part of that weight.", "These states are calculated without spin–orbit coupling, which would split Sn 5p.", "The remaining notes are on the crystal's structure and ground state.", "The gap in r²SCAN is typically 20 to 30% too narrow, by our tests."], "caution": "Some of these results are doubtful; see the notes after them.", "values": {"filled_shells": {"Sn 5s": {"electrons_per_atom": 1.8, "centre_eV": -2.86, "lower_mark_eV": -7.9, "upper_mark_eV": 0.0}, "Sn 5p": {"electrons_per_atom": 0.9, "centre_eV": -4.27, "lower_mark_eV": -7.2, "upper_mark_eV": -1.0}, "P 3p": {"electrons_per_atom": 1.2, "centre_eV": -6.52, "lower_mark_eV": -10.6, "upper_mark_eV": -2.8}, "O 2p": {"electrons_per_atom": 5.0, "centre_eV": -3.77, "lower_mark_eV": -8.0, "upper_mark_eV": -1.6}}, "shares_within_0.3_eV_of_the_valence_band_top_percent": {"O 2p": 46, "Sn 5s": 43, "Sn 5p": 4, "P 3p": 2, "the rest": 6}, "shares_within_0.3_eV_of_the_conduction_band_bottom_percent": {"Sn 5p": 70, "O 2p": 8, "P 3p": 4, "the rest": 17}, "shares_of_the_highest_filled_state_percent": {"O 2p": 47, "Sn 5s": 43, "Sn 5p": 4, "P 3p": 2, "the rest": 5}, "shares_of_the_lowest_empty_state_percent": {"Sn 5p": 68, "O 2p": 7, "P 3p": 3, "the rest": 22}}, "structure": {"cell": {"a": 7.274, "b": 7.395, "c": 7.465, "alpha": 112.85, "beta": 106.28, "gamma": 98.64}, "sites": [["Li", "1a", 0, 0, 0], ["Li", "1a", 0.009, 0.3432, 0.3088], ["Li", "1a", 0.3902, 0.1253, 0.4263], ["Li", "1a", 0.712, 0.2567, 0.8611], ["Sn", "1a", 0.8043, 0.8052, 0.4584], ["P", "1a", 0.0862, 0.3006, 0.7434], ["P", "1a", 0.0884, 0.6388, 0.0997], ["P", "1a", 0.354, 0.4008, 0.1535], ["P", "1a", 0.342, 0.8614, 0.6794], ["P", "1a", 0.6118, 0.9839, 0.0948], ["P", "1a", 0.6128, 0.6287, 0.7547], ["O", "1a", 0.0668, 0.5268, 0.8568], ["O", "1a", 0.1005, 0.2646, 0.5397], ["O", "1a", 0.1114, 0.8595, 0.1622], ["O", "1a", 0.1191, 0.7919, 0.5837], ["O", "1a", 0.2158, 0.2609, 0.1917], ["O", "1a", 0.298, 0.3188, 0.9044], ["O", "1a", 0.302, 0.6165, 0.2129], ["O", "1a", 0.401, 0.9573, 0.928], ["O", "1a", 0.4078, 0.6534, 0.6281], ["O", "1a", 0.4621, 1.0031, 0.63], ["O", "1a", 0.5727, 0.4474, 0.2577], ["O", "1a", 0.587, 0.0323, 0.2957], ["O", "1a", 0.5907, 0.4102, 0.6983], ["O", "1a", 0.6258, 0.7496, 0.992], ["O", "1a", 0.7793, 0.1152, 0.0798], ["O", "1a", 0.7831, 0.7526, 0.732], ["O", "1a", 0.927, 0.1485, 0.7499], ["O", "1a", 0.9293, 0.5118, 0.1281]], "relaxed_in": "r²SCAN", "starting_structure": "a calculated one from the Materials Project"}, "ground_state": {"method": "r²SCAN", "program": "our DFT code", "energy_above_hull_meV_per_atom": 34, "magnetic_order": "none"}, "notes_on_the_results": {"notes": ["What a shell has below the lowest energy that is counted, as in the 2s bands of N, O and F, is left out, so its count can be short. That limit may run through a band here, so the marks and centres of P 3p may depend on it."]}, "run_times": {"this_property": ["Our DFT code, r²SCAN single point with density of states (29 atoms, 4×4×4 k-mesh, 9×9×9 k-mesh for the density of states): 5.8 min on 16 vCPUs (Intel Xeon)."]}}